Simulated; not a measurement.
{"series": "Crystals of Ca with 1 ligand bound by 1 O, 2 ligands bound by 5 C", "what_changes": "the ligands, or the crystal's form", "about": "These values are gathered from the members' own records, and the series may have further members that aren't given here. A pair of members is compared in the methods that have both. The methods disagree on it if two put it in opposite orders, each by more than any stated margin, and it's otherwise too close to tell if one is within that margin. Signs are counted likewise. A percentage is null where the mean size is within the margin. Agreement between methods doesn't show that they're right.", "quantities": [{"quantity": "the static energy of sublimation, in kJ/mol", "methods_and_checks": ["Plane-wave PAW DFT in VASP 6.6.1, at 520 eV, without spin–orbit coupling. rev-vdW-DF2 relaxed the crystal, with its cell and in its starting symmetry unless a mode at Γ proved clearly unstable, and the free molecule. r²SCAN-D4, r²SCAN+rVV10 and, in all but the dearest crystals, PBE0-D4 are single points on those structures. The compound is taken to stay this crystal and to evaporate whole: melting, other crystal forms, the loss of a ligand and decomposition weren't calculated, so a value doesn't show that it can be sublimed. In a check against measurements, rev-vdW-DF2 met our marks for enthalpies and temperatures, but missed our mark for changes between like compounds. They're mostly halides, carbonyls, cyclopentadienyls and β-diketonates, with no amide or alkoxide. Some vibrations, single points and gases' shapes were redone after its first scores. On 69 measured crystals the enthalpy's mean error was 13% in rev-vdW-DF2, 13% in r²SCAN-D4, 19% in r²SCAN+rVV10 and 11% in PBE0-D4, with biases of +8%, +3%, +17% and +3%. Part of that is the measurements', as two of one compound differ by 13% on average, in the 39 that have several. In rev-vdW-DF2 the change between 92 like pairs was off by 14 kJ/mol (81% of its mean size), with the right sign in 40 of the 53 changes of 10 kJ/mol or more. On 29, the kelvins at which a measured pressure is reached were off by 8%, 12%, 8% and 12%, in that order of methods, and the pressures by a mean 1.0, 1.6, 1.0 and 1.7 powers of ten. For the 16 metal-organics, hypothetical packings included, log10 of the calculated pressure over the measured one averaged +1.2, +1.9, +0.1 and +2.4, and 9 M(acac)3's entropies of sublimation were 12 to 20% too high, which r²SCAN+rVV10's high enthalpies offset. Hypothetical packings were off by 24% in 25 enthalpies and 15% in 6 temperatures, in rev-vdW-DF2. The worst temperature, ZrBr4's, was off by -44%."], "members": [{"member": "Ca(C5Me5)2(C4H10O) (C5Me5 is Cc1c(C)c(C)[c-](C)c1C; C4H10O is CCOCC) in P2_12_12_1, hypothetical, packed as its analogue in COD 4344097", "rev-vdW-DF2": 146.1, "r²SCAN-D4": 127.5, "r²SCAN+rVV10": 149.2, "PBE0-D4": 119.5}, {"member": "Ca(C14H23)2(thf) (C14H23 is CC(C)c1cc(C(C)C)c(C(C)C)[cH-]1; thf is C1CCOC1) in C2/c, hypothetical, packed as its analogue in COD 2005496", "rev-vdW-DF2": 176.2, "r²SCAN-D4": 152.5, "r²SCAN+rVV10": 180.0, "PBE0-D4": 145.0}], "agreement": {"margin": 2.0, "all methods": {"on_each_member's_sign": {"agree": 2, "disagree": 0}, "on_each_pair's_order": {"agree": 1, "disagree": 0}}, "r²SCAN-D4 against rev-vdW-DF2": {"on_each_member's_sign": {"agree": 2, "disagree": 0}, "on_each_pair's_order": {"agree": 1, "disagree": 0}, "mean_difference": -21.1, "mean_absolute_difference_as_percent_of_the_mean_size": 13.1, "mean_absolute_difference_in_changes_between_members_as_percent_of_their_mean_size": 16.9}, "r²SCAN+rVV10 against rev-vdW-DF2": {"on_each_member's_sign": {"agree": 2, "disagree": 0}, "on_each_pair's_order": {"agree": 1, "disagree": 0}, "mean_difference": 3.45, "mean_absolute_difference_as_percent_of_the_mean_size": 2.1, "mean_absolute_difference_in_changes_between_members_as_percent_of_their_mean_size": 2.3}, "PBE0-D4 against rev-vdW-DF2": {"on_each_member's_sign": {"agree": 2, "disagree": 0}, "on_each_pair's_order": {"agree": 1, "disagree": 0}, "mean_difference": -28.9, "mean_absolute_difference_as_percent_of_the_mean_size": 17.9, "mean_absolute_difference_in_changes_between_members_as_percent_of_their_mean_size": 15.3}}}]}